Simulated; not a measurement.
{"formula": "NaNbO3", "space_group": "P4/mbm", "property": "band gap", "method": {"name": "HSE06, without phonons or spin–orbit coupling, but for the values that name the coupling", "program": "dft", "known_error": "In our tests on 25 oxides of early transition metals to which it gave 2 to 4 eV, HSE06 missed the measured gap, mostly an edge of absorption, by 0.4 eV on average, and was usually too wide."}, "notes": ["The remaining notes are on the crystal's structure and ground state.", "A real form can lie above another if it is made at high pressure or temperature. DFT can also misrank two forms, as r²SCAN puts rutile above anatase, and hcp Co above bcc."], "values": {"band_gap_eV": 3.01, "gap_type": "indirect", "valence_top_at": "Z", "conduction_bottom_at": "Γ", "least_direct_gap_eV": 3.34, "least_direct_gap_at": "Z", "band_gap_with_spin_orbit_eV": 2.97}, "measured": ["Measured on NaNbO3 (Pbcm): band gap 3.28 eV (approximate).", "Measured on NaNbO3 (Pbcm): band gap 3.48 eV.", "Measured on NaNbO3 (Pbcm): smallest direct gap 4.45 eV (295 K, spectroscopic ellipsometry)."], "structure": {"cell": {"a": 5.478, "c": 3.961}, "sites": [["Na", "2c", 0, 0.5, 0.5], ["Nb", "2a", 0, 0, 0], ["O", "2b", 0, 0, 0.5], ["O", "4g", 0.1966, 0.6966, 0]], "relaxed_in": "r²SCAN", "starting_structure": "a measured one from the Crystallography Open Database"}, "ground_state": {"method": "r²SCAN", "program": "dft", "energy_above_hull_meV_per_atom": 15, "band_gap_eV": 2.11, "magnetic_order": "none"}, "notes_on_the_results": {"notes": ["The gap with spin–orbit coupling is HSE06's, less the 0.04 eV that the coupling takes from the gap in r²SCAN on this structure.", "The remaining notes are on the crystal's structure and ground state.", "The crystal lies 15 meV per atom above another structure of this formula, a measured one (COD 9013407) in space group R3c."]}, "run_times": {"this_property": ["HSE06 single point with band energies (10 atoms, 108 k-points, bands at 5 k-points): 18 s on 16 vCPUs (AMD EPYC).", "r²SCAN+SOC single point with band energies (10 atoms, 72 k-points, with a search for the band edges over many further k-points): 6 s on 16 vCPUs (AMD EPYC).", "Together these used 6.4 vCPU-minutes.", "Of these, the runs added for a study of the band edges with spin–orbit coupling (methods run: r²SCAN+SOC) used 96 vCPU-seconds.", "A calculation may also rest on runs that weren't added for it."]}}